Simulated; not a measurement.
{"formula": "Y4PdBi", "space_group": "P2_1/m", "property": "Bader charges", "method": {"name": "r²SCAN, with Bader's analysis of the density", "program": "our DFT code", "known_error": "In our tests on over 100 crystals, our DFT code's and VASP's mean charges of an element differed by 0.01 e in the median, and by about 0.3 e at most, in perchlorates, where our DFT code's match a calculation with all the electrons."}, "notes": ["Sites are numbered by element in the order of the structure's list, and are given only where an element's atoms differ by 0.05 e or more.", "A Bader charge is not an oxidation state: in a salt it's usually smaller, and in an alloy it also counts how the atoms share the space.", "Our own script averages the atoms' charges, and gives any maximum of the density on a bond between two like atoms of a non-metal or metalloid to those atoms.", "Electrons between the atoms, as in an electride, count as an atom's unless the density has a maximum there.", "The values leave out spin–orbit coupling."], "caution": "The crystal's structure or ground state is in some doubt; see the notes after the results.", "structure": {"cell": {"a": 6.268, "b": 6.708, "c": 8.646, "beta": 109.2}, "sites": [["Y", "2e", 0.0651, 0.25, 0.4031], ["Y", "2e", 0.1068, 0.25, 0.8889], ["Y", "4f", 0.4948, 0.0005, 0.2924], ["Pd", "2e", 0.7651, 0.25, 0.5712], ["Bi", "2e", 0.7047, 0.25, 0.0458]], "relaxed_in": "r²SCAN", "starting_structure": "a calculated one from the Alexandria database"}, "values": {"mean_charges_e": {"Y": 1.19, "Pd": -2.76, "Bi": -1.99}, "charges_of_unlike_sites_e": {"Y1": 1.38, "Y2": 1.45, "Y3": 0.95}, "mean_basin_volumes_Å3": {"Y": 21.9, "Pd": 38.5, "Bi": 45.5}}, "ground_state": {"method": "r²SCAN", "program": "our DFT code", "energy_above_hull_meV_per_atom": 62, "magnetic_order": "ferromagnetic", "kind_of_order_is_decided_in_this_method": false}, "notes_on_the_results": {"notes": ["The remaining notes are on the crystal's structure and ground state.", "The magnetic order is undecided, since the lowest states are too close to rank with confidence. DFT often gives a metal weak moments that the real one lacks, so this one's may not be real."]}, "run_times": {"this_property": ["Our DFT code, r²SCAN single point with Bader charges (12 atoms, 270 k-points, spin-polarised): 76 s on 16 vCPUs (AMD EPYC)."]}}